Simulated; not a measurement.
{"formula": "Cu3InO6", "space_group": "Cmmm", "property": "magnetic ground state among collinear orders", "method": {"name": "r²SCAN", "program": "dft", "known_error": "On insulators without a U in our tests, it told rightly whether a magnet has a net moment or is an antiferromagnet in 124 of 135, missed measured ordered moments by 0.4 μB on average, and gave an order to 9 of 22 that really have none. Its competing phases and elements may have used one too. Put on one zero, their energies agreed within 0.13 meV per atom in nine of ten, but about one magnetic run in fifty ended in another state."}, "notes": ["The moments are spins alone, and a site's is that within a sphere whose radius is about 0.4 of its atom's shortest bond.", "A label such as Cu2 counts that element's sites, in the structure's order."], "caution": "Some of these results are doubtful; see the notes after them.", "structure": {"cell": {"a": 6.859, "b": 9.628, "c": 3.141}, "sites": [["Cu", "2a", 0, 0, 0], ["Cu", "4f", 0.25, 0.25, 0.5], ["In", "2b", 0.5, 0, 0], ["O", "4j", 0, 0.3475, 0.5], ["O", "8p", 0.1938, 0.1276, 0]], "relaxed_in": "r²SCAN", "starting_structure": "a calculated one from the Alexandria database"}, "values": {"magnetic_order": "antiferromagnetic", "kind_of_order_is_decided_in_this_method": true, "net_moment_μB_per_formula_unit": 0.0, "site_moments_μB": {"Cu2": [0.92, -0.92], "O1": [0.23, -0.23]}, "list_of_orders": [{"order": "the ground state's order (spins opposed in all of the Cu2–Cu2 pairs at 3.14 Å, none at 3.43 Å and all at 4.83 Å)", "energy_meV_per_magnetic_atom": -45}, {"order": "spins opposed in none of the Cu2–Cu2 pairs at 3.14 Å, all at 3.43 Å and all at 4.83 Å", "energy_meV_per_magnetic_atom": -31}, {"order": "spins opposed in all of the Cu2–Cu2 pairs at 3.14 Å, all at 3.43 Å and none at 4.83 Å", "energy_meV_per_magnetic_atom": -22}, {"order": "spins opposed in all of the Cu2–Cu2 pairs at 3.14 Å, all at 3.43 Å and all at 4.83 Å", "energy_meV_per_magnetic_atom": -19.0}, {"order": "parallel spins", "energy_meV_per_magnetic_atom": 0}]}, "ground_state": {"method": "r²SCAN", "program": "dft", "energy_above_hull_meV_per_atom": 40}, "notes_on_the_results": {"notes": ["By their coarse meshes of k-points, the list's energies can be several meV off.", "Spins are opposed in all of the Cu2–Cu2 pairs at 3.14 Å and in none at 3.43 Å.", "This is the lowest state found from ten collinear starts. The list's distances and energies, per magnetic atom, are from rougher runs with fewer k-points, on the structure relaxed from parallel spins. With the two compared states relaxed and with the full k-points, this state lies 49 meV per magnetic atom below parallel spins. The list leaves out further states, from −16.6 up. In the list, the state at 0 is a metal. The atoms that count as magnetic here are 2/3 of the Cu.", "Without a U, the gap in r²SCAN of a compound with moments on an open d shell can be several times too narrow."]}}